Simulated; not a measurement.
{"material": "amorphous Si₇₉Al₂₁ oxide", "family": "silicate glasses and oxynitrides", "design": {"base": "Si", "second": "Al", "second_percent": 21, "third": null, "third_percent": 0, "fourth": null, "fourth_percent": 0, "nitrogen": 0}, "nominal_atomic_percent": {"Al": 7.25, "O": 65.46, "Si": 27.29}, "method": "One cell of this glass, which learned potentials quenched from the melt and DFT then relaxed. One cell's values scatter about the glass's. Springs kept the hot anions from pairing. So fast a quench leaves more disorder than a real glass has, and the composition may really crystallise or unmix. VASP then calculated the cells in r²SCAN+rVV10 at one k-point, without spin. A cell counts as relaxed if no force is over 0.15 eV/Å. A learned potential proposes how the ions follow a strain or a field, and directions in which it slides are pinned. That can leave one cell's modulus a fifth too high. The moduli are Voigt's averages, an upper bound. Neighbours are counted within 1.32 times the cation's usual distance to its three nearest anions, and their means are over the cations. The mean bond length averages each kind of bond's median. The formation energy is from the elements' crystals and molecules, whose runs had their own cutoff and k-meshes, with no correction. The electrons' responses are plain r²SCAN's. The spectrum is of independent electrons on a finer mesh, with the empty bands raised by HSE06's shift. Tauc's line is fitted where α is 30,000 to 200,000 per cm, and no gap is given where it ends well below the cells' lowest transitions. The index is at 633 nm, from ε∞ in a finite field, with that spectrum's dispersion.", "check_against_measurements": {"summary": "Against measurements on dense films and bulk glasses of oxides and oxynitrides, this method's mean error, and its root-mean-square error in a change, were: density 1% low and 5% (45 cases); Young's modulus 18% low and 21% (29 cases); index 1% high and 3% (34 cases); dielectric constant κ 3% low and 37% (76 cases); Tauc gap 13% low and 23% (31 cases, and 1 with no value). Over amorphous materials of all sorts, they were 1% high and 2% for 50 bond lengths, and 1% high and 13% for 53 coordination numbers. No formation energy or thermal conductivity was compared.", "properties": {"density": {"bar": "met", "least_change_taken_as_resolved": "12%"}, "Young's modulus": {"bar": "missed, with an error in a change of 21% (23% among films), against a bar of 11% and 64% for predicting no change", "least_change_taken_as_resolved": "26%"}, "refractive index": {"bar": "missed, with an error in a change of 4.1% among films, against a bar of 3.5% and 19% for predicting no change", "least_change_taken_as_resolved": "7%"}, "dielectric constant κ": {"bar": "missed, with an error in a change of 37% (45% among films), against a bar of 15% and 90% for predicting no change", "least_change_taken_as_resolved": "45%"}, "Tauc gap": {"bar": "missed, with an error in a change of 23%, against a bar of 9% and 39% for predicting no change", "least_change_taken_as_resolved": "26%"}, "mean bond length": {"bar": "missed, with an error in a change of 2.7% among films, against a bar of 2% and 22% for predicting no change", "least_change_taken_as_resolved": "4%"}, "mean coordination number": {"bar": "missed, with an error in a change of 13% (15% among films), against a bar of 10% and 69% for predicting no change", "least_change_taken_as_resolved": "17%"}}}, "atoms_in_the_cell": {"Al": 8, "O": 66, "Si": 27}, "density_g_per_cm3": 2.248, "youngs_modulus_gpa": 59.248, "mean_coordination": 4.029, "mean_bond_length_angstrom": 1.652, "formation_energy_ev_per_atom": -2.947, "bulk_modulus_gpa": 36.268, "shear_modulus_gpa": 24.129, "failures": [], "structure_from_the_learned_potential": {"cubic_cell_side_angstrom": 11.472, "positions_angstrom": {"Al": [[3.114, 4.581, 4.773], [9.031, 11.257, 5.624], [1.915, 5.225, 9.482], [6.688, 8.717, 10.582], [11.168, 4.073, 4.304], [0.297, 1.429, 5.548], [4.349, 2.949, 1.19], [6.603, 5.834, 0.563]], "O": [[5.382, 0.068, 11.315], [0.721, 6.304, 9.989], [2.141, 3.813, 10.424], [4.377, 2.572, 10.998], [1.289, 0.122, 5.167], [1.284, 4.769, 7.936], [3.224, 7.743, 1.765], [9.355, 0.221, 3.975], [1.041, 2.829, 6.196], [11.239, 8.59, 9.424], [1.403, 4.198, 3.783], [3.538, 4.97, 6.419], [1.273, 6.997, 3.478], [0.314, 0.24, 2.762], [5.82, 4.798, 7.81], [2.721, 3.007, 1.779], [10.047, 8.739, 0.241], [2.352, 1.209, 9.825], [3.909, 3.068, 4.604], [9.34, 9.601, 5.909], [8.331, 4.983, 6.971], [9.893, 1.567, 1.69], [7.62, 7.398, 0.083], [10.617, 3.056, 8.019], [3.579, 5.824, 3.645], [0.228, 8.236, 5.63], [4.945, 1.785, 2.472], [5.091, 6.024, 11.259], [7.397, 10.313, 10.295], [10.046, 5.176, 3.61], [3.683, 5.806, 8.983], [7.021, 2.614, 7.02], [11.425, 0.737, 8.848], [10.345, 0.88, 6.483], [6.282, 0.711, 8.803], [1.95, 5.495, 1.535], [9.288, 6.982, 5.602], [5.197, 10.598, 2.31], [10.907, 2.276, 4.153], [9.644, 3.135, 11.086], [7.483, 4.468, 0.016], [3.764, 3.198, 8.488], [0.331, 1.724, 11.32], [1.523, 9.515, 3.543], [9.623, 6.242, 1.299], [3.275, 10.044, 0.511], [10.492, 6.465, 7.837], [0.048, 3.61, 1.592], [3.254, 7.769, 10.535], [7.425, 1.69, 10.948], [5.594, 8.92, 0.418], [6.503, 3.314, 4.025], [7.882, 3.677, 9.171], [10.826, 4.708, 6.029], [5.229, 0.769, 4.553], [8.772, 1.181, 8.5], [5.583, 4.142, 1.698], [1.126, 8.493, 0.37], [5.729, 7.782, 9.409], [7.558, 0.183, 6.401], [7.334, 5.749, 2.48], [0.499, 10.708, 10.802], [8.436, 3.698, 2.333], [10.433, 8.47, 3.646], [9.616, 6.649, 10.176], [2.951, 0.165, 3.143]], "Si": [[9.269, 7.304, 0.126], [3.167, 2.658, 9.949], [11.452, 9.186, 10.933], [9.022, 5.258, 2.409], [2.58, 6.544, 2.618], [6.877, 4.096, 2.65], [10.94, 6.984, 9.3], [4.874, 10.283, 0.732], [4.533, 0.285, 3.144], [5.2, 2.353, 4.109], [7.338, 1.133, 7.65], [0.847, 0.703, 10.203], [10.401, 1.024, 3.101], [1.525, 11.114, 3.662], [0.297, 3.841, 7.187], [7.251, 4.045, 7.753], [8.054, 3.2, 10.703], [4.538, 6.903, 10.041], [10.265, 1.464, 8.042], [2.737, 8.507, 0.415], [9.652, 5.82, 6.636], [6.685, 0.317, 10.352], [0.569, 8.314, 4.015], [10.077, 8.369, 5.273], [4.206, 4.622, 7.82], [1.559, 4.026, 2.067], [10.699, 2.527, 0.656]]}}, "structure_relaxed_by_dft": {"cubic_cell_side_angstrom": 11.446, "positions_angstrom": {"Al": [[3.107, 4.578, 4.755], [9.009, 11.235, 5.614], [1.907, 5.218, 9.48], [6.672, 8.695, 10.556], [11.155, 4.062, 4.288], [0.29, 1.421, 5.537], [4.347, 2.937, 1.187], [6.569, 5.821, 0.576]], "O": [[5.371, 0.079, 11.31], [0.691, 6.268, 9.996], [2.147, 3.8, 10.406], [4.394, 2.569, 10.965], [1.257, 0.098, 5.153], [1.285, 4.766, 7.93], [3.226, 7.73, 1.755], [9.327, 0.225, 3.964], [1.036, 2.817, 6.189], [11.207, 8.564, 9.402], [1.417, 4.188, 3.77], [3.517, 4.978, 6.396], [1.277, 6.955, 3.452], [0.318, 0.24, 2.738], [5.805, 4.811, 7.786], [2.718, 2.974, 1.768], [10.005, 8.728, 0.24], [2.362, 1.202, 9.794], [3.903, 3.065, 4.601], [9.354, 9.588, 5.9], [8.313, 4.949, 6.926], [9.862, 1.561, 1.669], [7.583, 7.378, 0.099], [10.58, 3.065, 8.005], [3.596, 5.795, 3.614], [0.24, 8.186, 5.603], [4.944, 1.778, 2.473], [5.06, 6.002, 11.241], [7.381, 10.293, 10.282], [10.035, 5.175, 3.613], [3.665, 5.794, 8.966], [6.986, 2.605, 7.002], [11.401, 0.749, 8.823], [10.304, 0.891, 6.465], [6.25, 0.717, 8.796], [1.969, 5.468, 1.504], [9.261, 6.967, 5.579], [5.194, 10.56, 2.32], [10.891, 2.272, 4.134], [9.631, 3.147, 11.045], [7.466, 4.466, 0.034], [3.764, 3.193, 8.458], [0.341, 1.725, 11.29], [1.529, 9.48, 3.518], [9.611, 6.223, 1.288], [3.256, 10.037, 0.515], [10.457, 6.445, 7.817], [0.046, 3.603, 1.592], [3.233, 7.76, 10.506], [7.417, 1.695, 10.932], [5.564, 8.894, 0.408], [6.506, 3.301, 4.029], [7.853, 3.686, 9.15], [10.814, 4.702, 6.008], [5.232, 0.766, 4.561], [8.739, 1.186, 8.492], [5.569, 4.136, 1.707], [1.109, 8.474, 0.384], [5.715, 7.76, 9.388], [7.532, 0.165, 6.396], [7.326, 5.736, 2.487], [0.495, 10.684, 10.769], [8.435, 3.685, 2.337], [10.414, 8.448, 3.62], [9.559, 6.644, 10.143], [2.95, 0.171, 3.152]], "Si": [[9.23, 7.29, 0.129], [3.176, 2.651, 9.92], [11.415, 9.166, 10.911], [9.011, 5.254, 2.411], [2.592, 6.517, 2.594], [6.871, 4.084, 2.65], [10.899, 6.958, 9.284], [4.858, 10.261, 0.741], [4.532, 0.278, 3.154], [5.196, 2.348, 4.114], [7.306, 1.125, 7.637], [0.856, 0.702, 10.175], [10.374, 1.021, 3.082], [1.52, 11.078, 3.647], [0.298, 3.84, 7.177], [7.225, 4.039, 7.729], [8.036, 3.206, 10.68], [4.517, 6.888, 10.019], [10.231, 1.471, 8.025], [2.721, 8.497, 0.416], [9.63, 5.802, 6.607], [6.671, 0.326, 10.342], [0.578, 8.275, 3.986], [10.062, 8.348, 5.25], [4.189, 4.626, 7.795], [1.565, 4.007, 2.053], [10.674, 2.526, 0.645]]}}, "run_times": ["melt and quench on the learned potential PET-MAD-S 1.6, 6 runs (96 to 104 atoms): 3,146 to 3,720 s each on 4 vCPUs (Intel Xeon).", "r²SCAN+rVV10 relaxation in VASP, 6 runs (96 to 104 atoms): 225 to 421 s each on 16 vCPUs (AMD EPYC, Intel Xeon).", "r²SCAN response to a field in VASP, 4 runs (96 to 101 atoms): 660 to 1,147 s each on 16 vCPUs (AMD EPYC, Intel Xeon).", "r²SCAN response to a field in VASP (again, by damped steps, as the Born charges had missed their sum rule), 2 runs (96 to 101 atoms): 1,655 to 1,888 s each on 16 vCPUs (AMD EPYC, Intel Xeon).", "r²SCAN+rVV10 force constants in VASP, 4 runs (96 to 101 atoms): 421 to 666 s each on 16 vCPUs (AMD EPYC, Intel Xeon).", "r²SCAN+rVV10 elastic constants in VASP, 6 runs (96 to 104 atoms): 516 to 1,031 s each on 16 vCPUs (AMD EPYC, Intel Xeon).", "HSE06 levels in VASP, 4 runs (96 to 101 atoms): 112 to 126 s each on 16 vCPUs (AMD EPYC, Intel Xeon).", "r²SCAN optical spectrum in VASP, 4 runs (96 to 101 atoms): 396 to 727 s each on 16 vCPUs (AMD EPYC)."]}